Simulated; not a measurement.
{"formula": "Ti4ZnGa11", "space_group": "P4mm", "property": "optical response and colour of a metal", "method": {"name": "r²SCAN", "program": "dft", "known_error": "In our tests on 21 metals, its reflectance near 633 nm missed the measured one by 4 percentage points in the median, but by 19 to 28 in copper, TiN and AuAl₂, and in an earlier test by 38 in VN."}, "notes": ["The spectrum is that of independent particles, without local fields or spin–orbit coupling. The free electrons' damping isn't calculated, but taken as 0.1 eV. The transitions between bands are smeared by 0.1 eV, and their lifetimes, which would smooth peaks and dips, are left out.", "A reflectance is a flat surface's at normal incidence, and the colour is that of its mirror reflection in daylight. They and ε are means over polarisations. The film is free-standing and has that mean ε, and the sunlight is AM1.5G. The sphere is far smaller than the wavelength, and a value for a range is a mean over photon energy.", "The lowest plasmon is taken as the first energy at which ε₁ rises through zero with an ε₂ under 2, or under 5 if that zero is sharp. The strongest peak of energy loss can lie far higher. Over 8 eV ε₁ often grazes zero, so the plasmon can be many eV wide, and another zero could have counted. Its energy hasn't been tested against measurement."], "values": {"unscreened_plasma_energy_of_free_electrons_eV": 3.89, "least_unscreened_plasma_energy_over_polarisations_eV": 2.52, "polarisation_of_plasmon_and_onset": "across c", "lowest_plasmon_eV": 15.17, "interband_onset_eV": null, "reflectance_percent": {"450 nm": 55, "550 nm": 57, "633 nm": 56, "650 nm": 55}, "permittivity_at_633_nm": {"ε1": 11, "ε2": 29}, "interband_ε2": {"0.5 eV": 29, "0.75 eV": 30, "1 eV": 32, "1.25 eV": 28, "1.5 eV": 27, "2 eV": 29, "3 eV": 21, "5 eV": 16}, "colour_CIELAB": {"L*": 80, "a*": -1, "b*": 1, "C*": 1}, "sunlight_absorbed_by_an_opaque_piece_percent": 44, "daylight_through_a_10_nm_film_percent": 14, "width_of_hyperbolic_range_eV": 0.0, "absorption_of_a_small_sphere_in_water_um2_per_um3": {"400 to 700 nm": 9.3, "700 to 1350 nm": 3.8}, "mean_interband_ε2_from_800_to_2500_nm": 29}, "structure": {"cell": {"a": 3.834, "c": 16.656}, "sites": [["Ti", "1a", 0, 0, 0], ["Ti", "1a", 0, 0, 0.2365], ["Ti", "1b", 0.5, 0.5, 0.5007], ["Ti", "1b", 0.5, 0.5, 0.7344], ["Zn", "1a", 0, 0, 0.495], ["Ga", "1a", 0, 0, 0.7387], ["Ga", "1b", 0.5, 0.5, 0.2475], ["Ga", "1b", 0.5, 0.5, 0.9956], ["Ga", "2c", 0.5, 0, 0.1193], ["Ga", "2c", 0.5, 0, 0.3738], ["Ga", "2c", 0.5, 0, 0.6145], ["Ga", "2c", 0.5, 0, 0.867]], "relaxed_in": "r²SCAN", "starting_structure": "a calculated one, made by putting other elements into a structure from the Materials Project or the Crystallography Open Database and relaxing it with the learned potential PET-OMat"}, "ground_state": {"method": "r²SCAN", "program": "dft", "energy_above_hull_meV_per_atom": 16, "magnetic_order": "none"}, "notes_on_the_results": {"notes": ["The free electrons' plasma energy is 3.89 eV (4.4 across c and 2.5 along c). The plasmon is given for light polarised across c, where the crystal conducts best. That polarisation's ε₁ first rises through zero at 0.76 eV, but with an ε₂ of 23 that is too damped to count as a plasmon. The lowest zero that is sharp, or has little loss, is the plasmon at 15.17 eV.", "For light polarised across c, the ε₂ of the transitions between bands is already over 1 at 0.3 eV, the lowest energy that is looked at, so no onset is given. A clear window, in which it stays under 1 just above the plasmon, is looked for only where the plasmon lies under 5 eV.", "The absorption of a small sphere of it in water has no strong, clear peak between 0.5 and 5 eV, but rises to 29 μm² per μm³ by 5 eV. The sphere's plasmon needs ε₁ near −3.5 and a small ε₂.", "From 3.63 eV to 4.32 eV, ε₁ is negative for one polarisation and positive for another, and that is the widest of several such stretches. But to count as hyperbolic it has to be larger in size than ε₂ in both, and no such range is 0.05 eV wide. Within that stretch it comes nearest at 4.16 eV, where ε is −4.6 + 21i across c and 5.8 + 26i along c."]}, "run_times": {"this_property": ["r²SCAN single point with independent-particle optics (16 atoms, 256 k-points, 128-point k-mesh for the optics, 199 bands, k·p interpolation between the k-points): 3.5 min on 4 vCPUs (AMD EPYC)."]}}